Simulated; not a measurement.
{"formula": "Rb3Na3CaBr8", "space_group": "R-3m", "property": "band gap", "method": {"name": "HSE06, without phonons or spin–orbit coupling, but for the values that name the coupling", "program": "dft"}, "notes": ["The change that spin–orbit coupling makes to the gap is from HSE06 made self-consistent with it."], "structure": {"cell": {"a": 8.656, "c": 23.414}, "sites": [["Rb", "9d", 0.5, 0, 0.5], ["Na", "9e", 0.5, 0, 0], ["Ca", "3a", 0, 0, 0], ["Br", "6c", 0, 0, 0.2636], ["Br", "18h", 0.1618, 0.8382, 0.0683]], "relaxed_in": "r²SCAN+rVV10", "starting_structure": "a calculated one from the Alexandria database"}, "values": {"band_gap_eV": 5.5, "gap_type": "direct", "valence_top_at": "Γ", "conduction_bottom_at": "Γ", "least_direct_gap_eV": 5.5, "band_gap_with_spin_orbit_eV": 5.32, "least_direct_gap_with_spin_orbit_eV": 5.32}, "ground_state": {"method": "r²SCAN+rVV10", "program": "dft", "energy_above_hull_meV_per_atom": 35, "band_gap_eV": 4.89, "magnetic_order": "none"}, "notes_on_the_results": {"on_the_method": {"known_error": "In our tests on ten ionic halides to which it gave 4 to 6 eV, HSE06 was 1.1 to 2.6 eV narrower than the measured band gap."}}, "run_times": {"this_property": ["HSE06 single point with band energies (15 atoms, 16 k-points, bands at 2 k-points): 18 s on 16 vCPUs (Intel Xeon).", "r²SCAN+SOC single point with band energies (15 atoms, 16 k-points, with a search for the band edges over many further k-points): 17 s on 16 vCPUs (Intel Xeon).", "HSE06+SOC single point (15 atoms, 16 k-points): 78 s on 16 vCPUs (Intel Xeon).", "r²SCAN single point, 2 runs (15 atoms): 8 s (25 k-points) and 14 s (108 k-points) on 4 vCPUs (Intel Xeon).", "r²SCAN single point with band energies (15 atoms, 25 k-points, bands at 35 k-points): 12 s on 16 vCPUs (Intel Xeon).", "r²SCAN single point with band energies (15 atoms, 25 k-points, bands at 3 k-points): 11 s on 4 vCPUs (Intel Xeon).", "Together these used 36 vCPU-minutes."]}}